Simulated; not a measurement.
{"formula": "Tl2HfBr4F2", "space_group": "C2/m", "property": "refractive index and optical absorption", "method": {"name": "r²SCAN+rVV10 by independent particles, moved to HSE06's gap, without excitons, local fields, phonons or spin–orbit coupling", "program": "dft", "known_error": "In our tests on 54 crystals with direct gaps over 1.2 eV, it missed the refractive index measured below the gap by 3% on average, while Abbe numbers were about a quarter too high, and absorption near the edge was often only half the measured."}, "notes": ["Local fields would lower the index and the absorption most for light polarised perpendicular to its chains. If p, d or f levels of Tl form a band edge, spin–orbit coupling mixes them, which can brighten a weak or forbidden transition, though not one that parity forbids, and can shrink the spread between polarisations.", "The onsets rest on HSE06's gap, which is too narrow in such halides, and leave out excitons, which lower a real edge and so take back part of that error. In our tests on five, that gap lay from 1.5 eV under the measured edge of absorption to 0.3 above it.", "In our tests on five halides of Tl or Pb, HSE06's gap with the coupling was 0.4 to 1.0 eV narrower than the measured one.", "Coordinates of k are in the reciprocal axes of the conventional cell.", "The remaining notes are on the crystal's structure and ground state.", "The gap of a halide in r²SCAN+rVV10 is typically 25 to 35% too narrow, by our tests."], "structure": {"cell": {"a": 11.436, "b": 7.449, "c": 5.71, "beta": 101.11}, "sites": [["Tl", "4i", 0.3263, 0, 0.6841], ["Hf", "2a", 0, 0, 0], ["Br", "8j", 0.104, 0.2529, 0.7927], ["F", "4i", 0.1365, 0, 0.2679]], "relaxed_in": "r²SCAN+rVV10", "starting_structure": "a calculated one from the Alexandria database"}, "values": {"refractive_index_at_long_wavelengths": 2.04, "electronic_permittivity": 4.15, "refractive_index_at_589_nm": 2.1, "refractive_index_at_589_nm_by_polarisation": {"at 45° from c": 1.96, "along b": 2.14, "at 34° from a": 2.2}, "birefringence_at_long_wavelengths": 0.199, "birefringence_at_589_nm": 0.232, "abbe_number": 22, "onset_of_direct_absorption_at_1_per_μm_eV": 4.56, "onset_above_band_gap_eV": 0.4, "onset_of_direct_absorption_at_10_per_μm_eV": 4.67, "direct_absorption_at_589_nm_per_μm": 0, "efficiency_of_an_ideal_solar_cell_0.5_μm_thick_by_direct_absorption_percent": 0.0}, "ground_state": {"method": "r²SCAN+rVV10", "program": "dft", "energy_above_hull_meV_per_atom": 76, "magnetic_order": "none"}, "notes_on_the_results": {"notes": ["Every transition is moved up by 0.80 eV, which makes the least direct gap 4.38 eV, as in HSE06. The band gap in HSE06 is 4.17 eV, and without phonons nothing is absorbed between the two.", "The transition across r²SCAN+rVV10's least direct gap, at the zone-boundary point k = (0, 0, 0.5), is weak: its Kane energy 2|p|²/m is 0.01 eV, as a mean over polarisations. The first transition at that point whose mean Kane energy is 1 eV or more lies 0.58 eV higher.", "Some polarisation reaches 1 per μm at 4.55 eV, and at 4.66 eV all of them do, a spread of 0.11 eV. The first polarisation lies at 22° from a and the last at 39° from c, 84° apart.", "Up to 11 eV, the mean ε₂, smoothed by 0.1 eV, has peaks of 3.3 at 5.0 eV and 7.2 at 6.7 eV.", "Spin–orbit coupling, which is left out, narrows the band gap by 0.06 eV, but hardly changes the least direct one."]}, "run_times": {"this_property": ["HSE06 single point with band energies (9 atoms, 36 k-points, bands at 4 k-points): 14 s on 16 vCPUs (Intel Xeon).", "r²SCAN+rVV10 single point with independent-particle optics (9 atoms, 64 k-points, 96 bands, k·p interpolation between the k-points): 65 s on 4 vCPUs (Intel Xeon).", "r²SCAN+rVV10 single point with independent-particle optics (9 atoms, 64 k-points, 1 k-point for the optics, 27 empty bands): 32 s on 4 vCPUs (Intel Xeon).", "Together these used 10 vCPU-minutes."]}}